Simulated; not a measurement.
{"formula": "Mg2Au3Al", "space_group": "Cmmm", "property": "surface energy and work function", "of": {"face": "(1 3 0)", "termination": "half a plane of Mg2Al, with Au at 1.46 Å beneath it as cut"}, "method": {"name": "r²SCAN on a slab", "program": "dft", "known_error": "In our r²SCAN tests, work functions were 0.2 eV too low on average and up to 0.7 (37 faces of 16 crystals), and five elements' mean surface energies within 21% of measurement; compounds' are untested."}, "notes": ["The surface stress is rough: in our test on one face of a metal, it went from 0.8 to 1.9 N/m with the mesh and the thickness.", "The cut leaves half of one plane on each side, and a face that ends in a whole plane can have very different values.", "The cut breaks 25.4 Mg–Au (2.81 to 2.88 Å), 12.7 Au–Al (2.67 to 2.79 Å), 6.4 Au–Au (3.12 Å) and 3.2 Mg–Mg (3.13 Å) bonds per nm², for the two new faces together.", "The slab is bare and stoichiometric. A learned potential (PET-OMat) chose its cut and starting positions, from which r²SCAN relaxed it. A reconstruction may have been missed, and no other thickness was tried.", "The values leave out spin–orbit coupling."], "structure": {"cell": {"a": 4.556, "b": 13.851, "c": 3.234}, "sites": [["Mg", "4i", 0, 0.3277, 0], ["Au", "2c", 0.5, 0, 0.5], ["Au", "4j", 0, 0.1536, 0.5], ["Al", "2a", 0, 0, 0]], "relaxed_in": "r²SCAN", "starting_structure": "a calculated one from the Alexandria database", "slab": {"atoms": 60, "thickness_A": 16.2, "surface_cell": {"a": 6.47, "b": 9.73, "gamma": 90.0}}}, "values": {"surface_energy_J_per_m2": 1.18, "work_function_eV": 3.69, "tensile_surface_stress_averaged_over_directions_N_per_m": 1.3, "outer_atoms_move_out_from_slab_middle_A": {"Mg": -0.16, "Al": -0.45}}, "ground_state": {"method": "r²SCAN", "program": "dft", "energy_above_hull_meV_per_atom": 26, "magnetic_order": "none"}, "notes_on_the_results": {"notes": ["Another cut of this face gives 1.18 J/m², as the mean of its two sides.", "Another cut of this face gives 1.16 J/m²."]}, "run_times": {"this_property": ["The learned potential PET-OMat, first guess at the structure, which DFT may not use (6 atoms): 7 s on 4 vCPUs (AMD EPYC).", "The learned potential PET-OMat, screening and relaxations of candidate slabs, 3 runs (at most 112 atoms): from 41 s (1 face) to 3.1 min (13 faces) on 16 vCPUs, summing to 4.5 min.", "r²SCAN relaxation in a fixed cell, 6 runs (cell with vacuum, 4 steps): from 23 s (12 atoms, 96 k-points) to 2.4 min (60 atoms, 24 k-points) on 16 vCPUs, summing to 7.3 min.", "r²SCAN single point (12 atoms, 204 k-points, cell with vacuum): 57 s on 4 vCPUs (Intel Xeon).", "r²SCAN single point, 10 runs: from 8 s (6 atoms, 2,040 k-points) to 2.7 min (60 atoms, 54 k-points, cell with vacuum) on 16 vCPUs, summing to 9.6 min.", "Together these used 5.8 vCPU-hours.", "These runs were for 6 cuts of its faces together."]}}